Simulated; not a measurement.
{"formula": "Ni2TiIn", "space_group": "Fm-3m", "property": "relaxed structure and ground state", "method": {"name": "vdW-DF2", "program": "VASP 6.6.1", "in_general": "The crystal is relaxed with density functional theory in VASP, a plane-wave PAW code, using vdW-DF2, a nonlocal van der Waals functional, with spin. DFT starts from a learned potential's guess (PET-MAD or PET-OMat) where that lies near the starting structure, and from the starting structure too where the guess goes far. A few collinear magnetic orders are tried wherever a moment survives, and the relaxation keeps the starting symmetry unless such an order lowers it. All this is at 0 K, for perfectly ordered crystals, without zero-point energy, spin–orbit coupling or a Hubbard U. VASP gives the energies, forces and stresses, and our own optimiser moves the atoms and the cell, with the stress corrected for the finite cutoff."}, "values": {"volume_Å3_per_atom": 15.42, "density_g_per_cm3": 7.54, "formation_energy_eV_per_atom": -0.249, "band_gap_eV": 0.0, "magnetic_order": "none"}, "structure": {"cell": {"a": 6.271}, "sites": [["Ni", "8c", 0.25, 0.25, 0.25], ["Ti", "4a", 0, 0, 0], ["In", "4b", 0.5, 0.5, 0.5]], "relaxed_in": "vdW-DF2", "starting_structure": "a calculated one from the Materials Project", "before_relaxation": {"space_group": "Fm-3m", "cell": {"a": 6.126}, "sites": [["Ni", "8c", 0.25, 0.25, 0.25], ["Ti", "4a", 0, 0, 0], ["In", "4b", 0.5, 0.5, 0.5]]}}, "notes_on_the_results": {"notes": ["Relaxed Ni₂TiIn: space group Fm-3m, 4 atoms in the primitive cell, 15.42 Å³ per atom, 7.54 g/cm³", "Neighbours: Ni has 4 Ti at 2.72 Å, 4 In at 2.72 Å and 6 Ni at 3.14 Å. Ti has 8 Ni at 2.72 Å and 6 In at 3.14 Å. In has 8 Ni at 2.72 Å and 6 Ti at 3.14 Å.", "Formation energy: −0.249 eV per atom, from ferromagnetic fcc Ni (space group Fm-3m), hcp Ti (space group P6_3/mmc) and tetragonal In (space group I4/mmm).", "Magnetism: no moments. No lower state came from starting with parallel or opposed spins.", "Band gap (vdW-DF2): none, so it is a metal. The density of states at the Fermi level, averaged over about 0.1 eV, is 1.04 per eV per atom."]}, "run_times": {"this_calculation": ["VASP, vdW-DF2 single point, 14 runs (light settings): from 22 s (4 atoms, 432 k-points) to 2.8 min (8 atoms, 256 k-points, spin-polarised) on 16 vCPUs, summing to 18 min.", "The learned potential PET-OMat, finite-difference Hessian to precondition DFT's relaxation, 2 runs (4 atoms): 9 to 10 s each on 4 vCPUs (Intel Xeon).", "VASP, vdW-DF2 relaxation, 2 runs (4 atoms): 2.3 min (7×7×7 k-mesh, 5 steps) and 3.9 min (12×12×12 k-mesh, 3 steps) on 16 vCPUs (Intel Xeon).", "VASP, vdW-DF2 single point with band energies (4 atoms, 9×9×9 k-mesh, bands at 72 k-points): 53 s on 16 vCPUs (Intel Xeon).", "Together these used 6.7 vCPU-hours."]}}